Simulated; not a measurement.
{"material": "amorphous Ge₃₉Sb₁₀Te₅₁", "family": "selector and phase-change alloys", "design": {"base": "Te", "second": "Ge", "second_percent": 39, "third": "Sb", "third_percent": 10, "fourth": null, "fourth_percent": 0}, "nominal_atomic_percent": {"Ge": 39.0, "Sb": 10.0, "Te": 51.0}, "method": "One cell of this glass, which learned potentials quenched from the melt and DFT then relaxed. One cell's values scatter about the glass's. The melts were cooled under a load, which was chosen to bring six trial glasses near their measured densities. So fast a quench leaves more disorder than a real glass has, and the composition may really crystallise or unmix. VASP then calculated the cells in r²SCAN+rVV10 at one k-point, without spin. A cell counts as relaxed if no force is over 0.15 eV/Å. A learned potential proposes how the ions follow a strain or a field, and directions in which it slides are pinned. That can leave one cell's modulus a fifth too high. The moduli are Voigt's averages, an upper bound. Neighbours are counted within 0.4 Å of the sum of their covalent radii but not across four-membered rings, and their means are over the atoms. The mean bond length averages each kind of bond's median. The formation energy is from the elements' crystals and molecules, whose runs had their own cutoff and k-meshes, with no correction. The electrons' responses are plain r²SCAN's. The spectrum is of independent electrons on a finer mesh, with the empty bands raised by HSE06's shift. Tauc's line is fitted where α is 100,000 to 400,000 per cm. The index is at 1550 nm, from that spectrum alone. The index leaves out the defects' absorption, below the Tauc gap or under 0.25 eV in r²SCAN. A nearly gapless cell's index can be a fifth from the others'.", "check_against_measurements": {"summary": "Against measurements on chalcogenide films and glasses, this method's mean error, and its root-mean-square error in a change, were: density 3% low and 4% (32 cases, and 1 with no value); Young's modulus 14% low and 20% (32 cases); index 7% high and 11% (18 cases); dielectric constant κ 4% high and 24% (8 cases, and 2 with no value); Tauc gap 22% low and 29% (27 cases). Over amorphous materials of all sorts, they were 1% high and 2% for 50 bond lengths, and 1% high and 13% for 53 coordination numbers. Between like materials the Tauc gap did no better than predicting no change. There were too few cases to judge dielectric constant κ. No formation energy or thermal conductivity was compared.", "properties": {"density": {"bar": "met", "least_change_taken_as_resolved": "10%"}, "Young's modulus": {"bar": "missed, with an error in a change of 20%, against a bar of 13% and 44% for predicting no change", "least_change_taken_as_resolved": "22%"}, "refractive index": {"bar": "missed, with an error in a change of 11%, against a bar of 3.5% and 22% for predicting no change", "least_change_taken_as_resolved": "13%"}, "mean bond length": {"bar": "missed, with an error in a change of 2.7% among films, against a bar of 2% and 22% for predicting no change", "least_change_taken_as_resolved": "4%"}, "mean coordination number": {"bar": "missed, with an error in a change of 13% (15% among films), against a bar of 10% and 69% for predicting no change", "least_change_taken_as_resolved": "17%"}}, "failed": {"Tauc gap, between like materials": "an error in a change of 29%, against a bar of 9% and 24% for predicting no change"}}, "atoms_in_the_cell": {"Ge": 39, "Sb": 10, "Te": 51}, "density_g_per_cm3": 5.456, "youngs_modulus_gpa": 22.356, "mean_coordination": 2.88, "mean_bond_length_angstrom": 2.756, "formation_energy_ev_per_atom": 0.046, "bulk_modulus_gpa": 20.119, "shear_modulus_gpa": 8.502, "failures": [], "structure_from_the_learned_potential": {"cubic_cell_side_angstrom": 14.576, "positions_angstrom": {"Ge": [[12.201, 1.065, 1.422], [6.643, 5.576, 12.93], [14.324, 10.237, 6.294], [10.032, 9.757, 5.074], [0.944, 5.961, 9.339], [2.029, 8.952, 5.347], [10.506, 3.193, 8.587], [5.092, 3.09, 3.298], [14.29, 1.472, 8.23], [10.034, 14.432, 1.385], [2.119, 7.093, 2.004], [4.626, 7.108, 10.002], [9.172, 9.927, 7.378], [1.526, 1.448, 3.465], [0.956, 3.646, 12.191], [9.624, 7.264, 9.926], [12.496, 6.071, 1.951], [7.08, 10.508, 9.985], [13.315, 12.123, 0.341], [7.486, 7.811, 3.443], [2.3, 3.932, 6.521], [2.937, 5.093, 12.632], [7.908, 4.259, 5.746], [2.566, 14.421, 11.03], [13.862, 2.002, 4.779], [12.139, 8.742, 10.188], [4.722, 11.263, 9.901], [3.635, 2.034, 7.514], [10.319, 1.661, 6.634], [13.149, 4.182, 13.302], [4.372, 12.689, 13.689], [2.663, 12.379, 7.012], [14.189, 7.881, 13.488], [6.059, 10.272, 5.474], [1.066, 10.029, 9.801], [4.468, 2.319, 14.209], [3.721, 11.036, 2.367], [13.158, 1.646, 13.755], [9.157, 6.243, 6.397]], "Sb": [[8.191, 2.492, 9.743], [8.02, 0.32, 14.261], [6.449, 14.078, 2.835], [3.974, 0.777, 1.858], [8.989, 2.152, 4.331], [5.233, 8.481, 0.157], [10.195, 11.338, 12.187], [10.364, 6.903, 13.201], [14.139, 9.897, 2.444], [11.232, 13.761, 11.056]], "Te": [[0.179, 12.156, 8.26], [7.654, 7.83, 7.951], [6.194, 1.327, 5.118], [1.969, 0.469, 6.01], [4.777, 12.471, 4.531], [13.729, 13.825, 2.424], [1.296, 1.76, 13.952], [2.231, 7.371, 11.396], [7.384, 11.789, 7.373], [11.117, 5.781, 8.093], [4.265, 13.695, 8.919], [10.27, 7.267, 4.228], [9.569, 13.803, 3.852], [4.963, 4.421, 11.089], [4.966, 0.351, 12.367], [6.167, 11.547, 0.641], [8.83, 5.099, 11.361], [14.573, 7.576, 4.104], [8.903, 0.165, 8.207], [11.001, 10.89, 8.931], [12.445, 0.241, 6.229], [0.153, 5.254, 0.62], [2.517, 3.982, 3.9], [11.946, 3.018, 3.185], [12.175, 11.161, 4.808], [7.086, 2.914, 0.303], [12.054, 8.475, 0.604], [6.046, 5.392, 4.365], [6.57, 4.049, 7.972], [6.28, 8.258, 12.006], [3.614, 9.7, 8.132], [2.041, 2.332, 9.874], [10.589, 11.972, 0.533], [10.082, 1.33, 12.524], [8.071, 10.581, 3.539], [10.705, 4.681, 0.309], [14.201, 3.842, 6.764], [4.108, 5.707, 0.345], [1.64, 9.319, 0.468], [7.726, 12.545, 11.525], [12.589, 6.125, 11.564], [13.589, 13.801, 12.66], [2.847, 6.318, 7.391], [3.165, 11.078, 12.011], [14.102, 8.152, 8.387], [1.373, 11.471, 4.175], [13.593, 10.237, 11.888], [12.461, 2.403, 10.08], [2.414, 13.202, 0.735], [7.806, 7.528, 0.814], [4.269, 8.399, 3.403]]}}, "structure_relaxed_by_dft": {"cubic_cell_side_angstrom": 14.756, "positions_angstrom": {"Ge": [[12.638, 1.12, 1.368], [6.761, 5.482, 13.05], [14.038, 10.63, 6.324], [10.052, 10.001, 5.105], [1.095, 6.052, 9.284], [2.261, 8.835, 5.401], [10.821, 3.257, 8.807], [4.939, 3.459, 3.091], [14.607, 1.398, 8.438], [10.269, 0.234, 1.392], [2.045, 7.194, 2.099], [4.795, 7.199, 10.088], [9.214, 10.137, 7.423], [1.625, 1.267, 3.69], [0.976, 3.698, 12.323], [9.597, 7.237, 10.058], [12.558, 6.259, 1.877], [7.115, 10.611, 10.23], [13.308, 12.145, 0.903], [7.556, 7.943, 3.642], [2.58, 3.942, 6.49], [3.018, 5.129, 12.656], [7.394, 3.46, 5.685], [2.418, 14.706, 11.388], [14.253, 2.063, 4.887], [12.296, 8.701, 10.043], [4.721, 11.423, 10.201], [4.037, 2.012, 7.354], [10.729, 2.074, 6.65], [13.369, 4.225, 13.452], [4.234, 12.791, 13.853], [2.631, 12.475, 7.207], [14.247, 8.068, 13.613], [6.037, 10.538, 5.584], [1.017, 10.14, 9.798], [4.642, 2.266, 14.248], [3.577, 11.087, 2.474], [13.482, 1.458, 13.755], [9.148, 5.977, 6.409]], "Sb": [[8.432, 2.338, 9.692], [8.337, 0.339, 14.28], [6.425, 13.862, 2.426], [4.125, 0.766, 1.745], [9.791, 3.143, 4.337], [5.265, 8.328, 0.082], [10.257, 11.43, 12.825], [10.51, 6.88, 13.271], [14.178, 9.894, 2.583], [11.741, 13.518, 11.558]], "Te": [[0.13, 12.361, 8.364], [7.84, 7.908, 7.851], [5.526, 1.646, 5.092], [2.069, 0.436, 6.295], [4.732, 12.72, 4.497], [13.937, 14.026, 2.68], [1.389, 1.831, 14.119], [2.375, 7.408, 11.412], [7.346, 11.946, 7.635], [11.192, 5.844, 8.257], [4.063, 13.82, 9.185], [10.336, 7.492, 4.326], [9.343, 0.389, 3.863], [5.07, 4.453, 11.14], [5.003, 0.197, 12.485], [6.011, 11.627, 0.676], [8.94, 4.952, 11.475], [0.149, 7.499, 4.24], [8.98, 0.395, 7.628], [11.072, 10.942, 9.007], [12.718, 0.43, 6.266], [0.102, 5.61, 0.538], [2.379, 3.988, 3.836], [12.684, 3.186, 3.026], [11.963, 11.662, 4.701], [7.266, 2.871, 0.098], [12.047, 8.624, 0.458], [6.115, 5.491, 4.56], [6.932, 4.225, 8.156], [6.438, 8.227, 12.167], [3.7, 9.81, 8.44], [2.068, 2.398, 10.186], [10.557, 12.301, 0.94], [10.399, 1.144, 12.443], [8.061, 10.925, 3.702], [10.825, 4.746, 0.301], [14.672, 3.786, 6.953], [4.121, 5.672, 0.285], [1.47, 9.507, 0.633], [7.885, 12.605, 11.825], [12.84, 6.23, 11.745], [13.949, 13.524, 13.388], [3.069, 6.337, 7.388], [3.103, 11.079, 12.264], [14.47, 8.22, 8.284], [1.235, 11.39, 4.394], [13.55, 10.325, 11.743], [12.745, 2.419, 10.289], [2.4, 13.466, 0.816], [7.822, 7.565, 0.973], [4.276, 8.506, 3.496]]}}, "run_times": ["melt and quench on a learned NEP in LAMMPS, and an anneal on PET-MAD-S 1.6, 6 runs (100 atoms): 654 to 858 s each on 4 vCPUs (Intel Xeon).", "r²SCAN+rVV10 relaxation in VASP, 6 runs (100 atoms): 600 to 2,120 s each on 16 vCPUs (AMD EPYC, Intel Xeon).", "r²SCAN response to a field in VASP, with no result, 2 runs: 111 to 114 s each on 16 vCPUs (AMD EPYC).", "r²SCAN+rVV10 elastic constants in VASP, 6 runs (100 atoms): 810 to 2,460 s each on 16 vCPUs (AMD EPYC, Intel Xeon).", "HSE06 levels in VASP, 4 runs (100 atoms): 168 to 253 s each on 16 vCPUs (AMD EPYC, Intel Xeon).", "r²SCAN optical spectrum in VASP, 4 runs (100 atoms): 637 to 896 s each on 16 vCPUs (AMD EPYC, Intel Xeon).", "r²SCAN response to a field in VASP, 2 runs (100 atoms): 4,024 to 6,341 s each on 16 vCPUs (AMD EPYC).", "r²SCAN+rVV10 force constants in VASP (100 atoms): 572 s on 16 vCPUs (Intel Xeon)."]}